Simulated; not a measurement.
{"formula": "TaCr2", "space_group": "Fd-3m", "property": "orbital make-up of the electronic states", "method": {"name": "r²SCAN, with Löwdin's projections of the states", "program": "our DFT code", "known_error": "In our tests on 61 crystals, our DFT code and VASP agreed within 0.05 eV on a centre and 1 point on a share nine times in ten, but another choice of orbitals often changes a share by 10 to 60% of itself, and typically moves a centre by 0.1 eV, or by 0.3 for an early metal's d and 0.7 for a metal's p."}, "notes": ["Our DFT code projects the states on free atoms' orbitals, made orthogonal by Löwdin's method, and our own script averages over energy, so counts and shares are approximate.", "A shell's centre is the mean energy of the middle 80% of its filled states, over all its element's atoms, and its marks are the means around their 10% and 90% points. Its count includes its share of the bonds, so a formally empty shell has one too.", "Energies are from the Fermi level, and states are counted down to −17 eV. A shell may have gaps between its marks, so its centre is a mean and needn't be a level. Weight in a distant band can pull a mark far out, and the centre too.", "Densities of states are of both spins, and are converged to about 5%, except beside narrow peaks and in dips. Those at the Fermi level are averaged over about 0.1 eV, so beside a steep edge they take in its tail.", "The rest of the states lies in shells that aren't named, such as most elements' outer s, or in no orbital, as between the atoms. Most metals' empty p shells aren't projected on, so their neighbours' counts and shares take in part of that weight.", "These states are calculated without spin–orbit coupling, which would split Ta 5d.", "The remaining notes are on the crystal's structure and ground state.", "r²SCAN puts the magnetic metals Cr, Fe and Co too low in energy beside many of their compounds, so one that has been made can seem unstable, most of all where that element is among its competing phases."], "structure": {"origin_choice": 2, "cell": {"a": 6.893}, "sites": [["Ta", "8a", 0.125, 0.125, 0.125], ["Cr", "16d", 0.5, 0.5, 0.5]], "relaxed_in": "r²SCAN", "starting_structure": "a calculated one from the Materials Project"}, "values": {"filled_shells": {"Ta 5d": {"electrons_per_atom": 3.9, "centre_eV": -2.51, "lower_mark_eV": -4.5, "upper_mark_eV": -1.1}, "Cr 3d": {"electrons_per_atom": 5.2, "centre_eV": -2.23, "lower_mark_eV": -4.1, "upper_mark_eV": -0.9}}, "states_at_the_fermi_level_per_eV_per_atom": 0.82, "mean_states_per_eV_per_atom_in_ranges_from_the_fermi_level": {"−1.5 to 0 eV": 0.78, "−0.3 to 0 eV": 0.63, "0 to 0.3 eV": 1.24, "0 to 1.5 eV": 1.34}, "shares_at_the_fermi_level_percent": {"Cr 3d": 71, "Ta 5d": 22, "the rest": 7}, "states_at_the_fermi_level_per_eV_per_atom_of_its_element": {"Ta 5d": 0.54, "Cr 3d": 0.88}}, "ground_state": {"method": "r²SCAN", "program": "our DFT code", "energy_above_hull_meV_per_atom": 60, "magnetic_order": "none"}, "notes_on_the_results": {"notes": ["Within 1.5 eV of the Fermi level the density of states, per eV and atom and averaged over about 0.1 eV, is highest (1.97) at +0.30 eV. It stays above half of that from +0.12 to +0.78 eV. Within 1.5 eV of the Fermi level it is lowest (0.33) at −0.90 eV."]}, "run_times": {"this_property": ["Our DFT code, r²SCAN single point with density of states (6 atoms, 9×9×9 k-mesh, 17×17×17 k-mesh for the density of states): 16 s on 4 vCPUs (Intel Xeon)."]}}